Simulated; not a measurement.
{"formula": "Lu(OH)2Cl", "space_group": "P2_1/m", "property": "Seebeck coefficient against doping and temperature", "of": {"carriers": "holes"}, "method": {"name": "Boltzmann equation at a constant relaxation time, on r²SCAN's bands with spin–orbit coupling and without rVV10", "program": "The DFT code and BoltzTraP2 26.3.1", "known_error": "In our only tests with gaps over 1 eV in r²SCAN, on three oxides and TiCoSb, whose gaps reach 2.2 eV, it fell short of all 14 measured coefficients, typically by a third."}, "notes": ["BoltzTraP2 interpolated the bands from 177 k-points that symmetry leaves distinct, and misses further points near the edges by about 1 meV.", "Each mass is that of one parabolic band with as many holes and the same conductivity or Seebeck coefficient.", "The values without an axis are for grains of all orientations side by side. In so low a symmetry the axes are the conductivity's principal ones, which are found anew at each doping and temperature.", "While one sign of carrier conducts, the coefficient depends on how the relaxation time changes with energy, and not on its length. The second set of values has scattering in proportion to the density of states, which in doped crystals missed measurements by more, nearly always falling short, and sometimes had the wrong sign.", "Doping only moves the Fermi level in the static crystal's bands, which is crude at 10²¹ per cm³. Phonon drag and polarons are left out, and whether the crystal can be so doped or so heated isn't calculated.", "The remaining notes are on the crystal's structure and ground state.", "The gap in r²SCAN+rVV10 is typically 20 to 30% too narrow, by our tests."], "caution": "Some of these results are doubtful; see the notes after them.", "structure": {"cell": {"a": 6.13, "b": 3.493, "c": 6.518, "beta": 104.91}, "sites": [["Lu", "2e", 0.2203, 0.25, 0.3927], ["O", "2e", 0.0437, 0.25, 0.6603], ["O", "2e", 0.6053, 0.25, 0.4069], ["H", "2e", 0.133, 0.25, 0.8064], ["H", "2e", 0.6269, 0.25, 0.2648], ["Cl", "2e", 0.7267, 0.25, 0.9238]], "relaxed_in": "r²SCAN+rVV10", "starting_structure": "a measured one from the Crystallography Open Database"}, "values": {"net_doping_per_cm3": [1e+18, 1e+19, 1e+20, 1e+21], "seebeck_coefficient_microvolt_per_K": {"300 K": [593, 396, 210, 77], "600 K": [704, 506, 312, 145], "900 K": [772, 574, 377, 196]}, "seebeck_coefficient_with_scattering_by_density_of_states_microvolt_per_K": {"300 K": [519, 323, 142, 28], "600 K": [624, 426, 233, 71], "900 K": [688, 490, 294, 114]}, "seebeck_coefficient_by_axis_microvolt_per_K": {"best conducting": {"300 K": [585, 388, 201, 68], "600 K": [688, 490, 296, 126], "900 K": [748, 550, 353, 170]}, "second": {"300 K": [611, 414, 227, 86], "600 K": [720, 522, 327, 190], "900 K": [828, 630, 433, 248]}, "third": {"300 K": [614, 417, 234, 102], "600 K": [750, 552, 358, 153], "900 K": [783, 585, 388, 202]}}, "conductivity_over_relaxation_time_1e18_per_ohm_m_s": {"300 K": [0.016, 0.16, 1.5, 11], "600 K": [0.012, 0.12, 1.2, 10], "900 K": [0.0097, 0.097, 0.96, 8.5]}, "conductivity_over_relaxation_time_by_axis_1e18_per_ohm_m_s": {"best conducting": {"300 K": [0.035, 0.35, 3.2, 21], "600 K": [0.024, 0.24, 2.3, 18], "900 K": [0.018, 0.18, 1.7, 14]}, "second": {"300 K": [0.0073, 0.072, 0.71, 6.5], "600 K": [0.0064, 0.064, 0.63, 6.3], "900 K": [0.0063, 0.063, 0.63, 6.4]}, "third": {"300 K": [0.0063, 0.063, 0.62, 6.1], "600 K": [0.0062, 0.062, 0.62, 5.7], "900 K": [0.0054, 0.054, 0.53, 4.9]}}, "fermi_level_below_the_valence_band_top_eV": {"300 K": [-0.11, -0.05, 0.01, 0.13], "600 K": [-0.29, -0.18, -0.05, 0.1], "900 K": [-0.51, -0.33, -0.15, 0.06]}, "conductivity_mass_in_electron_masses": {"300 K": [1.7, 1.7, 1.9, 2.5], "600 K": [2.3, 2.3, 2.4, 2.8], "900 K": [2.9, 2.9, 2.9, 3.3]}, "seebeck_mass_in_electron_masses": {"300 K": [2.2, 2.2, 2.2, 2.7], "600 K": [2.6, 2.6, 2.6, 2.9], "900 K": [2.9, 2.9, 2.9, 3.1]}, "highest_power_factor_over_relaxation_time_1e10_W_per_m_K2_s": {"300 K": 7.7, "600 K": 21, "900 K": 33}, "doping_at_that_power_factor_per_cm3": {"300 K": 3e+20, "600 K": 1e+21, "900 K": 1e+21}, "seebeck_coefficient_at_that_power_factor_microvolt_per_K": {"300 K": 131, "600 K": 145, "900 K": 196}, "gap_of_these_bands_eV": 5.34}, "ground_state": {"method": "r²SCAN+rVV10", "program": "dft", "energy_above_hull_meV_per_atom": 0, "magnetic_order": "none"}, "notes_on_the_results": {"notes": ["The bands have a gap of 5.34 eV, against a gap of 5.36 eV without spin–orbit coupling.", "Within 0.3 eV of their top, the valence bands have maxima at Γ (one valley) and at Γ (one valley, 0.24 eV lower).", "The highest power factor is sought among the dopings of 10¹⁷ to 10²¹ per cm³ that give the coefficient the carriers' own sign, and leave the Fermi level within 0.5 eV of the gap. At 600 and 900 K it is still rising at one of those limits."]}, "run_times": {"this_property": ["r²SCAN single point, 2 runs (12 atoms): 6 s (72 k-points) and 14 s (294 k-points) on 4 vCPUs (AMD EPYC).", "r²SCAN single point with band energies (12 atoms, 72 k-points, bands at 137 k-points): 8 s on 16 vCPUs (AMD EPYC).", "r²SCAN single point with band energies (12 atoms, 72 k-points, bands at 5 k-points): 5 s on 4 vCPUs (AMD EPYC).", "r²SCAN+SOC single point with band energies, 2 runs (12 atoms, 72 k-points): 18 s (bands at 117 k-points) and 24 s (bands at 88 k-points) on 16 vCPUs (Intel Xeon).", "BoltzTraP2, band interpolation and Boltzmann transport (12 atoms, 11 bands, 177 irreducible k-points): 4 s on 4 vCPUs (AMD EPYC).", "BoltzTraP2, band interpolation and search for valleys (12 atoms, 11 bands, 177 irreducible k-points): 2 s on 4 vCPUs (AMD EPYC).", "Together these used 15 vCPU-minutes."]}}